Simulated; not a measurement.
{"formula": "SrAl2O4", "space_group": "P2_1", "property": "the band gap as a Kohn–Sham gap plus an explicit derivative discontinuity", "method": {"name": "the GLLB-SC potential, starting from the crystal as relaxed in r²SCAN", "program": "GPAW 26.7.0", "run_in": "GLLB-SC", "in_general": "Kuisma and colleagues' potential (2010) models exact exchange, and jumps when an electron is added. It runs self-consistently on the ground state's structure, in any antiferromagnetic order, without spin–orbit coupling. Against measured gaps (Tran and Blaha's list, 2017), at measured cells, ours err by 0.35 eV without bias for 29 common s–p semiconductors. They average 0.8 eV too high for 19 wide-gap insulators, and 0.9 too low for four copper(I) compounds. GPAW gives the levels and the discontinuity, and our own scripts find the band edges. Any check in JDFTx uses pseudopotentials from an atomic solver of our own, since it can't read GPAW's files."}, "values": {"band_gap_in_GLLB-SC_in_eV": 8.03, "excess_of_the_least_direct_gap_over_the_band_gap_in_GLLB-SC_in_eV": 0.08}, "structure": {"cell": {"a": 5.164, "b": 8.808, "c": 8.445, "beta": 93.5}, "sites": [["Sr", "2a", 0.199, 0, 0.0303], ["Sr", "2a", 0.2516, 0.9929, 0.4898], ["Al", "2a", 0.2, 0.323, 0.32], ["Al", "2a", 0.2222, 0.3247, 0.7082], ["Al", "2a", 0.2713, 0.6547, 0.2], ["Al", "2a", 0.2883, 0.662, 0.8099], ["O", "2a", 0.0623, 0.1985, 0.8287], ["O", "2a", 0.0979, 0.8276, 0.7941], ["O", "2a", 0.1016, 0.5093, 0.7322], ["O", "2a", 0.1181, 0.275, 0.5131], ["O", "2a", 0.3439, 0.5027, 0.3282], ["O", "2a", 0.3541, 0.6064, 0.0082], ["O", "2a", 0.4083, 0.1769, 0.2687], ["O", "2a", 0.4369, 0.8218, 0.2639]], "relaxed_in": "r²SCAN", "starting_structure": "a measured one from the Crystallography Open Database"}, "notes_on_the_results": {"notes": ["Band gap in GLLB-SC, by GPAW, on the structure that r²SCAN gave: 8.03 eV, indirect, from the zone-boundary point k = (0.5, 0, 0) to Γ. The least direct gap is 8.11 eV, at Γ. Here k is in the reciprocal axes of the conventional cell.", "The Kohn–Sham levels lie 5.62 eV apart, and the derivative discontinuity raises the empty ones by 2.41 eV.", "Band gap in r²SCAN itself, by our DFT code in the ground state: 4.92 eV, indirect, from the zone-boundary point k = (0.5, 0, 0) to Γ."]}, "run_times": {"this_calculation": ["GPAW, GLLB-SC ground state and band-edge search (28 atoms, 24 k-points): 14 min on 16 vCPUs (AMD EPYC)."]}}